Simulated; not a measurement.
{"formula": "Mn3GaC", "space_group": "Pm-3m", "property": "relaxed structure and formation energy", "method": {"name": "r²SCAN", "program": "dft", "known_error": "On magnetic metals in our tests, it missed measured formation enthalpies by 0.08 eV per atom and volumes by 2% on average."}, "notes": ["A learned potential took the relaxation's first steps, and DFT finished it. No distortion of lower symmetry was looked for, except any that an order of spins or orbitals brings, so the crystal may be unstable against one.", "The hull is built from a list of measured and predicted phases of these elements, in the same method. Most of those were relaxed by a learned potential and then loosely by DFT, which in a few left the potential's cell as it was.", "In our tests the cohesive energies of 22 transition metals missed by 0.4 eV per atom on average, and a compound carries its elements' errors in proportion.", "The states at the Fermi level are averaged over about 0.1 eV.", "Our list of phases has no other structure of this formula, so none was compared.", "A non-collinear magnetic order, of which none was calculated, may be lower.", "r²SCAN can give a metal moments that are too large, or that the real one lacks, and can choose the wrong order.", "r²SCAN's large moments on Mn made several metals' volumes over 5% too large in our tests."], "caution": "Some of these results are doubtful; see the notes after them.", "structure": {"cell": {"a": 3.978}, "sites": [["Mn", "3c", 0, 0.5, 0.5], ["Ga", "1a", 0, 0, 0], ["C", "1b", 0.5, 0.5, 0.5]], "relaxed_in": "r²SCAN", "before_relaxation": {"source": "a measured one from the Crystallography Open Database", "space_group": "Pm-3m", "cell": {"a": 3.896}, "sites": [["Mn", "3c", 0, 0.5, 0.5], ["Ga", "1a", 0, 0, 0], ["C", "1b", 0.5, 0.5, 0.5]]}}, "values": {"formation_energy_eV_per_atom": -0.159, "energy_above_hull_meV_per_atom": 0, "cohesive_energy_eV_per_atom": 4.19, "band_gap_eV": 0.0, "states_at_fermi_level_per_eV_per_atom": 0.46, "unenhanced_sommerfeld_coefficient_mJ_per_K2_per_mol_of_atoms": 1.09, "density_g_per_cm3": 6.5, "volume_Å3_per_atom": 12.59, "magnetic_order": "antiferromagnetic", "kind_of_order_is_decided_in_this_method": true, "net_moment_μB_per_formula_unit": 0.0, "dimensions_of_bonding": 3, "is_polar": false, "nearest_neighbours_Å": {"Mn–C": 1.99, "Mn–Ga": 2.81}, "neighbours": {"Mn": "2 C at 1.99 Å (180° apart), 8 Mn at 2.81 Å and 4 Ga at 2.81 Å", "Ga": "12 Mn at 2.81 Å [cuboctahedron]", "C": "6 Mn at 1.99 Å [CMn₆ octahedron]"}, "shortest_distances_of_other_pairs_Å": {"Ga–Ga": 3.98}, "lowest_mixture_of_other_formulas": [{"formula": "Mn2GaC", "space_group": "P6_3/mmc", "share_of_atoms": 0.64, "formation_energy_eV_per_atom": -0.173, "structure_is_by_analogy": true}, {"formula": "Mn4C", "space_group": "Pm-3m", "share_of_atoms": 0.2, "formation_energy_eV_per_atom": -0.076, "structure_is_from": "our own calculations"}, {"formula": "Mn3Ga", "space_group": "P6_3/mmc", "share_of_atoms": 0.16, "formation_energy_eV_per_atom": -0.153, "structure_is_from": "the Materials Project"}], "energy_above_that_mixture_meV_per_atom": -8}, "measured": ["Measured at an unlisted temperature: a = 3.896 Å (Fruchart et al., Solid State Communications, 1970; COD 1008110). The relaxed volume is 6.5% larger.", "The measured magnetic order is antiferromagnetic, with k = (1/2, 1/2, 1/2) (quoted by Dias et al., arXiv:1708.09554, 2017).", "The measured ordered moment of its Mn atoms is 1.8 μB, in the antiferromagnetic state, by neutron diffraction (quoted by Tohei et al., Journal of Applied Physics, 2003).", "The measured Curie temperature is 246 K, with antiferromagnetic order below about 150 K (Bouchaud et al., Journal of Applied Physics, 1966).", "A real order can be non-collinear, or repeat over a longer distance than any of the few arrangements that are calculated.", "An ordered moment that is measured by neutrons includes the orbital part, and in an antiferromagnet is lowered by zero-point fluctuations of the spins, while a calculated one is the spin within a sphere.", "Measured: saturation moment per atom 0.852 μB (cubic perovskite, ferromagnetic cubic phase).", "Measured: saturation moment per atom 0.6622 μB (powder, in a saturating field, 4.2 K, high-field magnetisation).", "Measured: volume 11.83 Å³/atom (diffraction)."], "notes_on_the_results": {"notes": ["Its volume ends 6% larger than in the measured structure from which it began, which is beyond the usual error.", "The formation energy is relative to antiferromagnetic δ-Mn (lower in r²SCAN than its usual form), α-Ga and graphite.", "The relaxed crystal is itself among the listed phases, one from the Materials Project, and the Materials Project or the COD lists a sample in its space group.", "In its magnetic order, a distortion strains the crystal by up to 1.9% and shifts atoms by up to 0.03 Å, which is averaged out in the structure that is given."]}, "run_times": {"relaxation_and_ground_state": ["r²SCAN single point, 11 runs: from 2 s (5 atoms, 686 k-points, light settings) to 91 s (10 atoms, 432 k-points, spin-polarised, light settings) on 4 vCPUs, summing to 3.6 min.", "r²SCAN single point, 2 runs (10 atoms, spin-polarised): 9 s (432 k-points, light settings) and 29 s (1,024 k-points) on 16 vCPUs (AMD EPYC).", "r²SCAN relaxation (5 atoms, 686 k-points, spin-polarised, 8 steps): 72 s on 4 vCPUs (Intel Xeon).", "r²SCAN relaxation (10 atoms, 294 k-points, spin-polarised, 5 steps): 27 s on 16 vCPUs (AMD EPYC).", "r²SCAN single point with band energies (10 atoms, 1,024 k-points, bands at 160 k-points, spin-polarised): 38 s on 16 vCPUs (AMD EPYC).", "Together these used 47 vCPU-minutes."]}}